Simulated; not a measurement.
{"material": "amorphous Y₇₁Si₂₉ oxynitride with 5% N", "family": "amorphous high-κ oxides", "design": {"base": "Y", "second": "Si", "second_percent": 29, "third": null, "third_percent": 0, "fourth": null, "fourth_percent": 0, "nitrogen": 5}, "nominal_atomic_percent": {"N": 3.08, "O": 58.53, "Si": 11.13, "Y": 27.26}, "method": "One cell of this glass, which learned potentials quenched from the melt and DFT then relaxed. One cell's values scatter about the glass's. Springs kept the hot anions from pairing. So fast a quench leaves more disorder than a real glass has, and the composition may really crystallise or unmix. VASP then calculated the cells in r²SCAN+rVV10 at one k-point, without spin. A cell counts as relaxed if no force is over 0.15 eV/Å. A learned potential proposes how the ions follow a strain or a field, and directions in which it slides are pinned. That can leave one cell's modulus a fifth too high. The moduli are Voigt's averages, an upper bound. Neighbours are counted within 1.32 times the cation's usual distance to its three nearest anions, and their means are over the cations. The mean bond length averages each kind of bond's median. The formation energy is from the elements' crystals and molecules, whose runs had their own cutoff and k-meshes, with no correction. The electrons' responses are plain r²SCAN's. The spectrum is of independent electrons on a finer mesh, with the empty bands raised by HSE06's shift. Tauc's line is fitted where α is 30,000 to 200,000 per cm, and no gap is given where it ends well below the cells' lowest transitions. The index is at 633 nm, from ε∞ in a finite field, with that spectrum's dispersion.", "check_against_measurements": {"summary": "Against measurements on dense films and bulk glasses of oxides and oxynitrides, this method's mean error, and its root-mean-square error in a change, were: density 1% low and 5% (45 cases); Young's modulus 18% low and 21% (29 cases); index 1% high and 3% (34 cases); dielectric constant κ 3% low and 37% (76 cases); Tauc gap 13% low and 23% (31 cases, and 1 with no value). Over amorphous materials of all sorts, they were 1% high and 2% for 50 bond lengths, and 1% high and 13% for 53 coordination numbers. No formation energy or thermal conductivity was compared.", "properties": {"density": {"bar": "met", "least_change_taken_as_resolved": "12%"}, "Young's modulus": {"bar": "missed, with an error in a change of 21% (23% among films), against a bar of 11% and 64% for predicting no change", "least_change_taken_as_resolved": "26%"}, "refractive index": {"bar": "missed, with an error in a change of 4.1% among films, against a bar of 3.5% and 19% for predicting no change", "least_change_taken_as_resolved": "7%"}, "dielectric constant κ": {"bar": "missed, with an error in a change of 37% (45% among films), against a bar of 15% and 90% for predicting no change", "least_change_taken_as_resolved": "57%"}, "Tauc gap": {"bar": "missed, with an error in a change of 23%, against a bar of 9% and 39% for predicting no change", "least_change_taken_as_resolved": "26%"}, "mean bond length": {"bar": "missed, with an error in a change of 2.7% among films, against a bar of 2% and 22% for predicting no change", "least_change_taken_as_resolved": "4%"}, "mean coordination number": {"bar": "missed, with an error in a change of 13% (15% among films), against a bar of 10% and 69% for predicting no change", "least_change_taken_as_resolved": "17%"}}}, "atoms_in_the_cell": {"N": 3, "O": 58, "Si": 11, "Y": 27}, "density_g_per_cm3": 4.641, "youngs_modulus_gpa": 106.493, "mean_coordination": 6.0, "mean_bond_length_angstrom": 2.204, "formation_energy_ev_per_atom": -3.516, "static_dielectric_constant": 17.167, "refractive_index": 1.91, "tauc_gap_ev": 5.241, "bulk_modulus_gpa": 94.068, "shear_modulus_gpa": 40.605, "electronic_dielectric_constant": 3.555, "hse06_gap_between_levels_at_gamma_ev": 5.067, "failures": [], "structure_from_the_learned_potential": {"cubic_cell_side_angstrom": 10.982, "positions_angstrom": {"N": [[2.93, 2.376, 2.729], [7.516, 2.289, 1.136], [1.963, 1.867, 5.232]], "O": [[0.481, 4.243, 9.147], [1.062, 2.556, 0.189], [0.204, 2.183, 2.976], [7.632, 10.936, 2.59], [5.133, 7.126, 7.959], [8.197, 8.267, 0.843], [6.806, 9.994, 6.419], [3.14, 9.226, 8.847], [0.283, 10.794, 5.502], [4.152, 7.478, 10.737], [6.808, 10.889, 0.074], [10.296, 8.315, 4.323], [9.307, 0.158, 0.678], [10.098, 8.085, 9.464], [3.034, 4.573, 5.189], [8.515, 3.516, 3.237], [2.513, 4.626, 10.922], [9.827, 4.021, 0.847], [4.045, 8.943, 5.765], [9.033, 5.583, 8.819], [8.342, 0.731, 5.146], [9.81, 10.42, 7.926], [8.212, 1.426, 9.043], [5.263, 6.96, 4.292], [6.759, 3.533, 8.318], [2.663, 2.87, 8.968], [1.322, 10.941, 10.267], [3.884, 10.008, 0.124], [0.169, 6.614, 1.186], [1.804, 0.047, 2.974], [8.548, 3.096, 6.395], [0.116, 2.192, 7.025], [1.943, 0.304, 7.52], [6.855, 6.52, 10.322], [1.679, 8.227, 10.73], [6.512, 5.34, 6.209], [0.671, 4.838, 3.849], [2.372, 6.909, 4.592], [8.924, 5.813, 4.383], [10.932, 9.305, 1.425], [2.326, 5.939, 7.864], [5.501, 4.304, 10.709], [10.919, 4.821, 6.544], [4.438, 4.379, 7.406], [5.908, 2.689, 5.954], [4.382, 1.733, 0.32], [5.257, 0.681, 8.476], [0.843, 8.304, 6.799], [5.578, 3.626, 3.332], [5.165, 0.647, 3.904], [7.843, 8.232, 4.176], [5.497, 6.054, 1.661], [6.915, 8.892, 9.084], [2.039, 8.262, 2.389], [8.964, 7.527, 6.489], [2.83, 5.295, 2.591], [7.676, 5.032, 1.307], [5.128, 9.152, 2.334]], "Si": [[3.185, 8.74, 10.389], [7.818, 0.642, 1.118], [2.151, 5.385, 4.087], [9.067, 7.32, 4.866], [1.634, 3.54, 10.033], [1.024, 0.996, 6.37], [5.97, 3.994, 6.981], [8.482, 3.594, 1.603], [1.65, 1.624, 3.552], [0.944, 8.052, 1.233], [6.363, 5.469, 0.436]], "Y": [[9.063, 9.232, 2.484], [6.113, 8.673, 0.257], [9.308, 6.543, 10.841], [4.08, 2.546, 4.697], [8.664, 10.074, 9.665], [9.426, 3.385, 8.291], [0.797, 9.592, 8.582], [3.991, 0.252, 2.018], [1.524, 8.971, 4.861], [6.25, 2.085, 10.025], [10.029, 3.626, 4.956], [0.02, 6.521, 7.801], [7.259, 1.259, 7.046], [5.131, 9.48, 7.74], [4.168, 3.69, 1.523], [0.443, 0.594, 1.064], [1.839, 3.851, 7.072], [3.943, 5.65, 9.258], [4.055, 6.574, 6.144], [6.749, 5.434, 3.838], [7.362, 6.839, 8.024], [3.2, 0.753, 9.468], [0.83, 4.269, 1.719], [7.109, 1.812, 3.773], [3.946, 7.291, 2.576], [9.255, 9.92, 5.98], [5.823, 9.38, 4.47]]}}, "structure_relaxed_by_dft": {"cubic_cell_side_angstrom": 10.959, "positions_angstrom": {"N": [[2.938, 2.37, 2.752], [7.464, 2.32, 1.083], [1.943, 1.907, 5.261]], "O": [[0.471, 4.241, 9.128], [1.071, 2.561, 0.206], [0.209, 2.178, 2.994], [7.555, 10.948, 2.581], [5.117, 7.117, 7.933], [8.199, 8.297, 0.826], [6.817, 9.822, 6.44], [3.12, 9.183, 8.837], [0.282, 10.794, 5.493], [4.143, 7.452, 10.733], [6.781, 10.883, 0.061], [10.28, 8.294, 4.28], [9.278, 0.204, 0.718], [10.07, 8.062, 9.432], [3.028, 4.582, 5.179], [8.513, 3.464, 3.203], [2.502, 4.638, 10.897], [9.792, 4.038, 0.815], [3.993, 8.963, 5.717], [9.011, 5.582, 8.78], [8.274, 0.541, 5.12], [9.784, 10.41, 7.95], [8.189, 1.413, 9.02], [5.244, 6.973, 4.294], [6.813, 3.554, 8.287], [2.668, 2.873, 8.948], [1.313, 10.925, 10.268], [3.86, 9.99, 0.136], [0.154, 6.613, 1.204], [1.817, 0.042, 3.028], [8.543, 2.966, 6.29], [0.129, 2.159, 7.096], [1.958, 0.264, 7.507], [6.865, 6.525, 10.297], [1.657, 8.208, 10.715], [6.524, 5.32, 6.166], [0.676, 4.833, 3.828], [2.36, 6.915, 4.582], [8.95, 5.749, 4.331], [10.887, 9.308, 1.414], [2.309, 5.939, 7.82], [5.479, 4.319, 10.671], [10.863, 4.773, 6.528], [4.457, 4.365, 7.386], [5.926, 2.638, 5.967], [4.364, 1.736, 0.314], [5.252, 0.67, 8.433], [0.763, 8.326, 6.77], [5.569, 3.645, 3.351], [5.15, 0.65, 3.949], [7.811, 8.101, 4.075], [5.493, 6.078, 1.662], [6.897, 8.889, 9.084], [2.039, 8.284, 2.382], [8.952, 7.462, 6.425], [2.836, 5.301, 2.578], [7.645, 5.04, 1.326], [5.127, 9.157, 2.336]], "Si": [[3.17, 8.712, 10.384], [7.767, 0.68, 1.115], [2.15, 5.392, 4.071], [9.074, 7.268, 4.794], [1.628, 3.538, 10.011], [1.025, 0.993, 6.386], [5.994, 3.978, 6.955], [8.448, 3.592, 1.576], [1.658, 1.631, 3.585], [0.926, 8.054, 1.246], [6.344, 5.482, 0.429]], "Y": [[9.032, 9.271, 2.493], [6.099, 8.678, 0.264], [9.281, 6.521, 10.813], [4.088, 2.558, 4.72], [8.657, 10.041, 9.703], [9.396, 3.37, 8.215], [0.787, 9.558, 8.598], [3.994, 0.259, 2.037], [1.6, 9.009, 4.869], [6.226, 2.103, 9.977], [10.026, 3.613, 4.883], [10.954, 6.503, 7.762], [7.26, 1.148, 7.05], [5.089, 9.445, 7.712], [4.165, 3.68, 1.532], [0.447, 0.606, 1.098], [1.82, 3.83, 7.052], [3.917, 5.642, 9.232], [4.045, 6.54, 6.12], [6.75, 5.479, 3.797], [7.351, 6.861, 7.993], [3.188, 0.75, 9.45], [0.812, 4.31, 1.692], [7.105, 1.817, 3.852], [3.939, 7.303, 2.574], [9.316, 9.81, 6.019], [5.847, 9.371, 4.462]]}}, "run_times": ["melt and quench on the learned potential PET-MAD-S 1.6 (with VASP's single points, to correct its pressure), 6 runs (99 atoms): 5,927 to 10,816 s each on 4 vCPUs (AMD EPYC).", "r²SCAN+rVV10 relaxation in VASP, 6 runs (99 atoms): 338 to 699 s each on 16 vCPUs (AMD EPYC, Intel Xeon).", "r²SCAN response to a field in VASP, 4 runs (99 atoms): 802 to 1,800 s each on 16 vCPUs (AMD EPYC).", "r²SCAN+rVV10 force constants in VASP, 4 runs (99 atoms): 264 to 670 s each on 16 vCPUs (AMD EPYC).", "r²SCAN+rVV10 elastic constants in VASP, 6 runs (99 atoms): 680 to 1,207 s each on 16 vCPUs (AMD EPYC, Intel Xeon).", "HSE06 levels in VASP, 4 runs (99 atoms): 138 to 338 s each on 16 vCPUs (AMD EPYC).", "r²SCAN optical spectrum in VASP, 4 runs (99 atoms): 454 to 1,057 s each on 16 vCPUs (AMD EPYC, Intel Xeon)."]}